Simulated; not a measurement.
{"formula": "Sn3Te2S", "space_group": "C2/c", "property": "orbital make-up of the electronic states", "method": {"name": "r²SCAN+rVV10, with Löwdin's projections of the states", "program": "our DFT code", "known_error": "In our tests on 61 crystals, our DFT code and VASP agreed within 0.05 eV on a centre and 1 point on a share nine times in ten, but another choice of orbitals often changes a share by 10 to 60% of itself, and typically moves a centre by 0.1 eV, or by 0.3 for an early metal's d and 0.7 for a metal's p."}, "notes": ["Our DFT code projects the states on free atoms' orbitals, made orthogonal by Löwdin's method, and our own script averages over energy, so counts and shares are approximate.", "A shell's centre is the mean energy of the middle 80% of its filled states, over all its element's atoms, and its marks are the means around their 10% and 90% points. Its count includes its share of the bonds, so a formally empty shell has one too.", "Energies are from the Fermi level, and states are counted down to −17 eV. A shell may have gaps between its marks, so its centre is a mean and needn't be a level. Weight in a distant band can pull a mark far out, and the centre too.", "Densities of states are of both spins, and are converged to about 5%, except beside narrow peaks and in dips. Those at the Fermi level are averaged over about 0.1 eV, so beside a steep edge they take in its tail.", "The rest of the states lies in shells that aren't named, such as most elements' outer s, or in no orbital, as between the atoms.", "These states are calculated without spin–orbit coupling, which would split Sn 5p and Te 5p."], "caution": "The crystal's structure or ground state is in some doubt; see the notes after the results.", "values": {"filled_shells": {"Sn 5s": {"electrons_per_atom": 1.9, "centre_eV": -6.58, "lower_mark_eV": -9.6, "upper_mark_eV": -1.5}, "Sn 5p": {"electrons_per_atom": 1.9, "centre_eV": null, "lower_mark_eV": null, "upper_mark_eV": -1.6}, "Te 5s": {"electrons_per_atom": 1.8, "centre_eV": -11.87, "lower_mark_eV": -12.6, "upper_mark_eV": -7.8}, "Te 5p": {"electrons_per_atom": 4.3, "centre_eV": -3.39, "lower_mark_eV": -7.1, "upper_mark_eV": -1.3}, "S 3p": {"electrons_per_atom": 4.6, "centre_eV": -3.62, "lower_mark_eV": -6.7, "upper_mark_eV": -1.6}}, "states_at_the_fermi_level_per_eV_per_atom": 0.002, "mean_states_per_eV_per_atom_in_ranges_from_the_fermi_level": {"−1.5 to 0 eV": 0.31, "−0.3 to 0 eV": 0.01, "0 to 0.3 eV": 0.05, "0 to 1.5 eV": 0.48}, "shares_at_the_fermi_level_percent": {"Sn 5p": 65, "Te 5s": 9, "Te 5p": 8, "Sn 5s": 6, "S 3p": 3, "the rest": 9}, "states_at_the_fermi_level_per_eV_per_atom_of_its_element": {"Sn 5s": 0.0, "Sn 5p": 0.003, "Te 5s": 0.001, "Te 5p": 0.001, "S 3p": 0.0}}, "structure": {"cell": {"a": 7.411, "b": 13.392, "c": 7.551, "beta": 110.42}, "sites": [["Sn", "4c", 0.25, 0.25, 0], ["Sn", "8f", 0.2234, 0.0779, 0.5134], ["Te", "4e", 0, 0.2643, 0.25], ["Te", "4e", 0, 0.5804, 0.25], ["S", "4e", 0, 0.8983, 0.25]], "relaxed_in": "r²SCAN+rVV10", "starting_structure": "a calculated one from the Alexandria database"}, "ground_state": {"method": "r²SCAN+rVV10", "program": "our DFT code", "energy_above_hull_meV_per_atom": 68, "magnetic_order": "none"}, "notes_on_the_results": {"notes": ["Part of Sn 5p lies far down, among the s bands, which pull its lower mark down to −11.9 eV, and can pull its centre too, which comes out at −4.47 eV, so neither is given as a value.", "Within 1.5 eV of the Fermi level the density of states, per eV and atom and averaged over about 0.1 eV, is highest (0.78) at +1.00 eV. Unaveraged, it is under 0.002, as in a gap or a very light band, from about −0.17 to +0.07 eV.", "The remaining notes are on the crystal's structure and ground state.", "The ground state's bands, in r²SCAN+rVV10, touch or overlap only slightly, and that functional can close a real gap."]}, "run_times": {"this_property": ["Our DFT code, r²SCAN+rVV10 single point with density of states (12 atoms, 100 k-points, 1,210-point k-mesh for the density of states): 63 s on 16 vCPUs (AMD EPYC)."]}}